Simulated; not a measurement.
{"formula": "Ca9O2F14", "space_group": "P-3", "property": "lattice thermal conductivity", "of": {"temperature_K": 300}, "method": {"name": "the phonons' Boltzmann equation with three-phonon, four-phonon and isotope scattering, and wave-like tunnelling between branches, on forces from r²SCAN", "program": "The DFT code, phono3py 4.13 and FourPhonon 1.3, with our own scripts for the force constants", "known_error": "In our test of r²SCAN near 300 K on 44 crystals that are bonded in three dimensions, it lay typically 13% above single crystals' measured values and 50% above polycrystals', and one in ten was off by a factor of 2."}, "notes": ["The crystal is taken as perfectly ordered, and any mixing of its elements on one kind of site, as in a solid solution, would usually lower the conductivity, and greatly if their masses differ widely.", "The conductivity is a mean over directions, for the perfect lattice as it is at 0 K, whether or not that survives to this temperature.", "The force constants were fitted to the forces in 56 randomly displaced supercells, with Born charges found by perturbation theory with r²SCAN.", "The strongest bonds set the cubic forces' share, which says little of a loosely held atom.", "The carriers' medians are weighted by the heat that each mode carries, and that of the free path needn't be the product of the other two. These medians follow whichever modes still carry the heat, so more scattering can raise them.", "Branches are counted from the lowest at each wavevector.", "The phonons' mesh has 245 wavevectors, and a listed mode's share of the heat is that of all its equivalent wavevectors together. The modes nearest Γ also stand for the longer waves that the mesh misses, so their shares, and those of the lowest frequencies, depend on the mesh.", "Tunnelling between branches is in the conductivity, and is left out of the shares of the heat and of the medians.", "An element's sites are numbered in the order in which the structure lists them.", "Wavevectors q are in the reciprocal axes of the conventional cell.", "The remaining notes are on the crystal's structure and ground state.", "The gap of a halide in r²SCAN is typically 25 to 35% too narrow, by our tests."], "structure": {"cell": {"a": 6.71, "c": 9.316}, "sites": [["Ca", "1a", 0, 0, 0], ["Ca", "2d", "1/3", "2/3", 0.0259], ["Ca", "6g", 0.0464, 0.3489, 0.3385], ["O", "2d", "1/3", "2/3", 0.2572], ["F", "2c", 0, 0, 0.2553], ["F", "6g", 0.043, 0.6878, 0.9088], ["F", "6g", 0.0613, 0.3761, 0.5901]], "relaxed_in": "r²SCAN", "starting_structure": "a calculated one from the Alexandria database"}, "values": {"conductivity_W_per_m_K": 2.8, "conductivity_by_axis_W_per_m_K": {"a": 2.7, "b": 2.7, "c": 2.8}, "isotopically_pure_conductivity_W_per_m_K": 2.8, "conductivity_in_100_nm_grains_W_per_m_K": 2.3, "conductivity_by_axis_within_one_100_nm_grain_W_per_m_K": {"a": 2.3, "b": 2.3, "c": 2.3}, "frequency_below_which_heat_is_carried_in_100_nm_grains_cm-1": {"50%": 71, "90%": 205}, "percent_of_heat_by_the_lowest_three_branches_in_100_nm_grains": 66, "lattice_thermal_diffusivity_mm2_per_s": 1.1, "isochoric_heat_capacity_MJ_per_m3_K": 2.47, "heat_carriers": {"median_free_path_nm": 20, "median_speed_km_per_s": 3.3, "median_lifetime_ps": 4.4, "percent_of_heat_capacity_that_carries_half_the_heat": 0.56}, "frequency_below_which_heat_is_carried_cm-1": {"50%": 61, "90%": 177}, "percent_of_heat_by_frequency_cm-1": {"0 to 50": 32, "50 to 75": 30, "75 to 100": 14, "100 to 125": 8, "125 to 150": 3, "150 to 175": 2, "175 to 200": 2, "200 to 225": 2, "225 to 250": 2, "over 250": 5}, "percent_of_heat_by_branch": {"1": 18, "2": 34, "3": 21, "4": 5, "5": 5, "6": 1, "7 to 75": 16}, "modes_that_carry_the_most_heat": [{"branch": 2, "at": "q = (1/7, 0, 0)", "equivalent_wavevectors": 6, "frequency_cm-1": 30, "speed_km_per_s": 3.6, "lifetime_ps": 35, "percent_of_heat": 12.0}, {"branch": 3, "at": "q = (1/7, 0, 0)", "equivalent_wavevectors": 6, "frequency_cm-1": 53, "speed_km_per_s": 6.2, "lifetime_ps": 6.1, "percent_of_heat": 6.0}, {"branch": 3, "at": "q = (0, 1/7, 1/5)", "equivalent_wavevectors": 6, "frequency_cm-1": 70, "speed_km_per_s": 6.2, "lifetime_ps": 4.6, "percent_of_heat": 3.7}, {"branch": 3, "at": "q = (0, 0, 1/5)", "equivalent_wavevectors": 2, "frequency_cm-1": 44, "speed_km_per_s": 6.2, "lifetime_ps": 11, "percent_of_heat": 3.5}, {"branch": 3, "at": "q = (1/7, 0, 1/5)", "equivalent_wavevectors": 6, "frequency_cm-1": 70, "speed_km_per_s": 6.2, "lifetime_ps": 4.2, "percent_of_heat": 3.4}, {"branch": 1, "at": "q = (1/7, 0, 0)", "equivalent_wavevectors": 6, "frequency_cm-1": 27, "speed_km_per_s": 3.3, "lifetime_ps": 8.8, "percent_of_heat": 2.5}, {"branch": 1, "at": "q = (0, 0, 1/5)", "equivalent_wavevectors": 2, "frequency_cm-1": 25, "speed_km_per_s": 3.5, "lifetime_ps": 23, "percent_of_heat": 2.3}, {"branch": 2, "at": "q = (0, 0, 1/5)", "equivalent_wavevectors": 2, "frequency_cm-1": 25, "speed_km_per_s": 3.5, "lifetime_ps": 23, "percent_of_heat": 2.3}], "heat_capacity_weighted_anharmonic_linewidth_percent_of_frequency": 3.7, "cubic_forces_at_classical_thermal_displacements_percent_of_harmonic": 18, "four_phonon_percent_of_heat_carrying_phonons_scattering": 9, "tunnelling_percent_of_conductivity": 27}, "ground_state": {"method": "r²SCAN", "program": "dft", "energy_above_hull_meV_per_atom": 44, "magnetic_order": "none"}, "notes_on_the_results": {"notes": ["The conductivity would be 8% higher without four-phonon scattering, and unchanged in the relaxation-time approximation.", "Our own correction for the longest sound waves, which phono3py's mesh samples poorly, gives 13% of the conductivity.", "The grains' walls are taken to scatter every phonon. The conductivity in grains includes 0.74 W/(m K) of tunnelling, which was calculated again with the walls' scattering added to the modes' widths. The values by axis within one grain include tunnelling.", "Tunnelling isn't calculated again for the mean values without four-phonon scattering and with one isotope of each element, but is held at 0.74 W/(m K).", "By the fitted force constants, the lowest optical mode at Γ is 105 cm⁻¹, moving the atoms mostly perpendicular to c, with 56% of its kinetic energy on Ca (28% on Ca2 and 17% on Ca3) and 43% on F (28% on F2 and 13% on F3); and the lowest mode of the waves that double the cell, at A, is 59 cm⁻¹, moving the atoms mostly perpendicular to c, with 55% of its kinetic energy on Ca (55% on Ca3) and 39% on F (29% on F3). A mode can be low because its atoms are heavy, so these shares needn't show which atom is held most loosely.", "A separate calculation of its harmonic spectrum, by frozen waves, found no imaginary mode at its own wavevectors."]}, "run_times": {"this_property": ["Drawing of randomly displaced supercells: 2 s on 4 vCPUs (AMD EPYC).", "r²SCAN single point, 60 runs: from 5 s (75 atoms, 4 k-points) to 36 s (125 atoms, 6 k-points) on 16 vCPUs (AMD EPYC), summing to 16 min.", "r²SCAN DFPT permittivity and Born charges with their ground state (25 atoms, 24 k-points, further k-points of its own for the field's response): 16 s on 16 vCPUs (AMD EPYC).", "phono3py and FourPhonon, phonon Boltzmann transport with three-phonon scattering and randomly sampled four-phonon processes, after a fit of force constants to given forces (25 atoms, 245 three-phonon q-points): 7.8 min on 16 vCPUs (AMD EPYC).", "Together these used 6.5 vCPU-hours."]}}